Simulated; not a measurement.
{"formula": "CaIn2Sb2", "space_group": "R-3m", "property": "electron–phonon coupling and superconductivity", "method": {"name": "An attempt at harmonic phonons and their coupling to the electrons by linear response in r²SCAN, without spin–orbit coupling, and then at the isotropic Eliashberg equations, with an assumed μ* of 0.13, the conventional value (arXiv:cond-mat/9604124), which we take at the phonons' root mean square energy", "program": "dft"}, "notes": ["The second relaxation and the linear response have no dispersion forces."], "caution": "Some of these results are doubtful; see the notes after them.", "values": {"electron_phonon_coupling_lambda": null, "superconducting_temperature_K": null}, "structure": {"cell": {"a": 4.471, "c": 27.507}, "sites": [["Ca", "3a", 0, 0, 0], ["In", "6c", 0, 0, 0.4495], ["Sb", "6c", 0, 0, 0.263]], "relaxed_in": "r²SCAN+rVV10", "starting_structure": "a calculated one from the Alexandria database"}, "ground_state": {"method": "r²SCAN+rVV10", "program": "dft", "energy_above_hull_meV_per_atom": 0, "magnetic_order": "none"}, "notes_on_the_results": {"notes": ["No value is given. It is a semimetal or a poor metal, with a plasma energy of 0.9 eV in r²SCAN, whose few carriers depend too much on the functional and the mesh.", "The run's numbers follow all the same. They may be far off.", "The DFT code relaxed the crystal again in r²SCAN, where its volume is 1.7% larger. Linear response gave its harmonic phonons and their coupling to the electrons, on a mesh that stands for a supercell 14 Å wide. The electrons' smearing of 0.4 eV, with which the phonons were calculated, can hide a weak charge-density wave. For the sums over the Fermi surface, the phonons and their coupling were interpolated onto a much denser mesh.", "Coupling: λ = 0.09, with 0.04 states per eV per atom at r²SCAN's Fermi level. The phonons that couple have a logarithmic mean of 7.7 meV and a root mean square of 12.6 meV, so λ⟨ω²⟩ = 14 meV². That product goes inversely as the mass of the atoms that move, so it weighs light atoms most, and compares the strength of scattering only between crystals of like masses. The highest phonon is 24.0 meV.", "Phonons under 5.8 meV give half of λ. By wavevector, the 4% of the zone that couples most strongly gives half. The three lowest of the 15 branches give 57%. By the atoms that move, Ca gives 0.02, In gives 0.04 and Sb gives 0.03.", "Transition: the isotropic Eliashberg equations give none down to 0.1 K with an assumed repulsion of μ* = 0.13, or even 0.10.", "The coupling makes the electrons 1 + λ = 1.09 times as heavy, and with that their heat capacity over the temperature is γ = 0.49 mJ/(mol K²) per formula unit. The bands alone give a plasma energy of E = 0.9 eV and a Fermi speed of v = 0.54 × 10⁶ m/s, in the mean over directions. With no isotropic transition, no gap, penetration depth or coherence length is given.", "With an eighth of the points on the mesh for the Fermi surface, λ comes out 9% lower. That is usually mostly the coarser mesh's own error, and no error bar. The full mesh's density of states is within 3% of the converged one. The phonons' own mesh wasn't refined. At q = (0, 0, 1.5) and q = (0.5, 0, 0.5) in the reciprocal axes of the cell that is given, where a distortion would double the primitive cell, the phonons are merely interpolated, so an instability there could be missed. Correcting the interpolated phonons on a finer mesh of k-points moves λ by an estimated 37%, so it is rougher than usual."], "on_the_method": {"known_error": "In our tests on 39 superconductors it gave 0.3 to 5.5 times the measured transition temperature, and typically 1.3 times, on 20 its λ was typically 1.5 times the value inferred from experiment, and a few metals that hardly superconduct, or don't, got transitions of up to 12 K. Those runs had passed the checks that this one failed."}}, "run_times": {"this_property": ["r²SCAN single point, 2 runs (5 atoms): 5 s (50 k-points) and 15 s (722 k-points) on 4 vCPUs (Intel Xeon).", "r²SCAN relaxation, 2 runs (5 atoms, 5 steps): 11 s (338 k-points) and 15 s (196 k-points) on 4 vCPUs (Intel Xeon).", "r²SCAN DFPT electron–phonon coupling with its ground state, Boltzmann resistivity and Eliashberg equations (5 atoms, 128 k-points, 16-point q-mesh, 3,456-point fine k- and q-mesh): 14 min on 16 vCPUs (AMD EPYC).", "Together these used 3.7 vCPU-hours."]}}